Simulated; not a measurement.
{"material": "FeB₄ on α-Ga₂O₃(0001)", "family": "contacts to zinc oxide and gallium oxide", "design": {"semiconductor": "alpha-Ga2O3", "face": "(0001)", "contact": "FeB4"}, "name": "FeB₄ on α-Ga₂O₃(0001)", "semiconductor": "alpha-Ga2O3", "semiconductor_face": "(0001)", "contact": "FeB4", "contact_structure": "relaxed from COD 1512396", "contact_space_group": "Pnnm", "spin": "none, so any magnetic order is left out", "terminating_element": null, "segregated_element": null, "method": "Periodic cells of alternating semiconductor and contact, each with two interfaces and its own orientation of the contact, which takes the strain. The learned potential PET-MAD chose each cell's endings and arrangement. Our DFT code then relaxed all but the semiconductor's middle in r²SCAN (PAW, 480 eV). A barrier joins r²SCAN's Fermi level to the bulk's HSE06 band edges through the electrostatic potential in that middle, with spin–orbit coupling in the valence edge. It and the interface energy are means of the cell's two interfaces. The interface energy is against the bulk semiconductor and the strained contact, whose strain energy is the learned potential's, at the chemical potentials given, which are in the middle of any range that is left free, and against the pure element for any added atoms. That with no reservoir has each cell at the potentials that favour it least, of those that the two crystals allow. A relaxation has settled once its forces are under 0.12 eV/Å and the next step promises under 0.03 eV, or once they are under 0.35 eV/Å and two steps have gained under 0.03 eV.", "check_against_measurements": {"summary": "This method failed its comparison with measurements on such contacts. Against published electron barriers of 28 contacts on ZnO and β-Ga₂O₃, it was 0.57 eV off (root mean square), and 0.28 eV too low on average. The difference between two contacts was 0.75 eV off, which is worse than the 0.25 eV of predicting none, as it makes barriers vary with the metal far more than measured ones do. Compounds and interface energies are unchecked. That comparison came before the search was made to favour stoichiometric faces, and a rerun of most of its cases was still worse than predicting none. The calculated gaps of ZnO and β-Ga₂O₃ are only 2.50 and 4.19 eV, against a measured 3.35 (as quoted in Allen's thesis, University of Canterbury, 2008) and 4.88 (as quoted by Mock et al., Physical Review B 96, 245205, 2017), so hole barriers are probably too low. So these values are this method's, and aren't known to be a real contact's.", "properties": {}}, "notes": ["with one cell, the barrier is that of the arrangement found, and another search could give a different one", "every interface is clean and at 0 K; the search lets the outer 3 to 4 Å of each crystal mix, which for a reactive metal can take up most or all of the contact, as that may be only 11 Å thick", "the search is short and can miss the lowest arrangement, and the barriers have no image lowering or band bending", "the k-mesh is shifted to leave out the zone's centre, so states at a band's very edge aren't sampled; a negative barrier means that the Fermi level lies in the band, and its size is rough", "VASP supplied the band edges' small steps from the k-mesh to the true extrema, and the spin–orbit shift", "in choosing the cells, any more or less O than a stoichiometric face has was priced at whichever end of the semiconductor's range of chemical potentials favours it least"], "electron_barrier_eV": 0.95, "hole_barrier_eV": 3.68, "hse06_band_gap_eV": 4.62, "interface_energy_J_per_m2": 0.75, "interface_energy_with_no_reservoir_J_per_m2": 1.78, "values_are": "means over the cells", "cells_without_a_result": 0, "barrier_standard_error_eV": 0.27, "barrier_standard_error_is": "from the 0.27 eV by which such a contact's cells usually scatter", "chemical_potentials_against_the_elements_eV": {"Ga": -2.59, "O": -1.72, "Fe": -0.23, "B": -0.06}, "cells": [{"contact_face": "(100)", "contact_strains_percent": [-4.0, -5.1], "area_angstrom2": 43.0, "formula": "B81Fe22Ga38O60", "electron_barrier_eV": 0.95, "hole_barrier_eV": 3.68, "interface_energy_J_per_m2": 0.75, "rough_electron_barriers_at_the_semiconductors_upper_and_lower_faces_from_the_field_in_its_middle_eV": [1.13, 0.77], "k_mesh": [6, 4, 1], "largest_force_eV_per_angstrom": 0.109, "relaxation_settled": true, "thickest_mixed_layer_angstrom": 0.0, "contact_atoms": 103, "contact_atoms_over_3.6_angstrom_from_the_semiconductors": 73, "structure_from_the_learned_potential": {"lattice_angstrom": [[4.984, 0.0, 0.0], [0.0, 8.633, 0.0], [-0.636, -1.434, 38.882]], "species": ["B", "B", "B", "B", "B", "B", "B", "B", "B", "B", "B", "B", "Fe", "Fe", "Fe", "B", "B", "B", "B", "B", "B", "B", "B", "B", "O", "O", "O", "O", "O", "O", "Ga", "Ga", "Ga", "Ga", "O", "O", "O", "O", "O", "O", "Ga", "Ga", "Ga", "Ga", "O", "O", "O", "O", "O", "O", "Ga", "Ga", "Ga", "Ga", "O", "O", "O", "O", "O", "O", "Ga", "Ga", "Ga", "Ga", "O", "O", "O", "O", "O", "O", "Ga", "Ga", "Ga", "Ga", "O", "O", "O", "O", "O", "O", "Ga", "Ga", "Ga", "Ga", "O", "O", "O", "O", "O", "O", "Ga", "Ga", "Ga", "Ga", "O", "O", "O", "O", "O", "O", "Ga", "Ga", "Ga", "Ga", "O", "O", "O", "O", "O", "O", "Ga", "Ga", "Ga", "Ga", "O", "O", "O", "O", "O", "O", "Ga", "Ga", "Fe", "Fe", "Fe", "Fe", "B", "B", "B", "B", "B", "B", "B", "B", "B", "B", "B", "B", "Fe", "Fe", "Fe", "B", "B", "B", "B", "B", "B", "B", "B", "B", "B", "B", "B", "Fe", "Fe", "Fe", "B", "B", "B", "B", "B", "B", "B", "B", "B", "B", "B", "B", "Fe", "Fe", "Fe", "B", "B", "B", "B", "B", "B", "B", "B", "B", "B", "B", "B", "Fe", "Fe", "Fe", "B", "B", "B", "B", "B", "B", "B", "B", "B", "B", "B", "B", "Fe", "Fe", "Fe"], "cartesian_positions_angstrom": [[0.455, 1.432, -15.553], [0.457, 4.309, -15.555], [0.449, 7.188, -15.543], [1.391, 2.871, -15.069], [1.383, 5.743, -15.059], [1.373, 8.627, -15.053], [3.853, 4.315, -15.037], [3.85, 1.428, -15.03], [3.843, 7.194, -15.016], [2.946, 2.873, -14.624], [2.935, 5.747, -14.608], [2.926, 0.003, -14.599], [4.774, 2.866, -13.976], [4.762, 5.75, -13.965], [4.749, 8.629, -13.943], [1.709, 2.88, -13.36], [1.685, 5.723, -13.347], [1.672, 0.013, -13.34], [3.242, 2.87, -12.58], [3.193, 5.792, -12.572], [0.943, 1.458, -12.56], [1.004, 4.28, -12.554], [3.19, 8.598, -12.544], [1.057, 7.192, -12.546], [3.415, 2.774, -11.264], [3.365, 5.901, -11.258], [0.729, 4.27, -11.224], [3.291, 8.594, -11.213], [0.841, 1.518, -11.201], [0.939, 7.153, -11.188], [0.017, 5.761, -10.266], [2.485, 1.427, -10.216], [0.012, 2.872, -9.951], [2.484, 7.193, -9.876], [4.233, 4.413, -9.021], [4.029, 1.467, -8.994], [4.198, 7.069, -8.99], [1.706, 2.752, -8.985], [1.536, 5.771, -8.979], [1.752, 0.096, -8.961], [2.503, 4.308, -8.169], [4.976, 0.004, -8.162], [0.005, 5.753, -7.502], [2.488, 1.441, -7.478], [0.984, 4.31, -6.746], [3.248, 5.622, -6.748], [3.252, 3.013, -6.743], [0.758, 7.327, -6.744], [3.477, -0.004, -6.741], [0.747, 1.309, -6.737], [0.001, 2.881, -5.895], [2.492, 7.19, -5.898], [4.986, -0.001, -5.3], [2.492, 4.317, -5.304], [1.741, 8.506, -4.501], [4.223, 1.569, -4.5], [1.516, 2.874, -4.5], [4.23, 4.191, -4.5], [1.732, 5.885, -4.501], [4.006, 7.19, -4.5], [2.492, 1.439, -3.657], [0.0, 5.755, -3.657], [0.0, 2.878, -3.064], [2.492, 7.194, -3.064], [0.757, 4.445, -2.24], [3.249, 2.75, -2.24], [0.979, 1.439, -2.24], [3.249, 0.128, -2.24], [0.757, 7.066, -2.24], [3.471, 5.755, -2.24], [2.492, 4.316, -1.417], [0.0, 0.0, -1.417], [2.492, 1.439, -0.823], [0.0, 5.755, -0.823], [4.228, 1.311, 0.0], [1.736, 3.006, 0.0], [4.005, 4.316, 0.0], [1.736, 5.627, 0.0], [4.228, 7.322, 0.0], [1.513, 8.633, 0.0], [0.0, 2.878, 0.823], [2.492, 7.194, 0.823], [2.492, 4.316, 1.417], [4.984, 8.633, 1.417], [3.249, 5.884, 2.24], [0.757, 4.188, 2.24], [3.471, 2.878, 2.24], [0.757, 1.567, 2.24], [3.249, 8.505, 2.24], [0.979, 7.194, 2.24], [0.0, 5.755, 3.064], [2.492, 1.439, 3.064], [0.0, 2.878, 3.657], [2.492, 7.194, 3.657], [1.731, 2.751, 4.511], [4.23, 4.45, 4.5], [1.524, 5.754, 4.51], [4.231, 7.064, 4.501], [1.733, 0.121, 4.514], [3.995, 1.44, 4.49], [2.498, 4.315, 5.288], [4.975, 8.639, 5.294], [0.001, 5.753, 5.876], [2.488, 1.439, 5.905], [0.734, 1.327, 6.728], [3.307, 2.985, 6.741], [3.467, 8.628, 6.75], [0.945, 4.316, 6.781], [0.758, 7.269, 6.796], [3.287, 5.658, 6.815], [2.487, 7.246, 7.692], [0.019, 2.836, 7.736], [2.502, 4.227, 8.038], [4.981, 0.044, 8.082], [1.542, 2.894, 8.938], [1.649, 8.508, 8.946], [1.833, 5.78, 8.972], [4.059, 7.302, 9.051], [4.142, 4.155, 9.05], [4.189, 1.473, 9.094], [0.015, 5.756, 9.151], [2.28, 1.409, 9.687], [1.821, 5.763, 10.917], [4.237, 1.448, 11.067], [4.181, 4.383, 11.12], [4.174, 7.122, 11.122], [1.026, 1.441, 11.837], [0.993, 4.288, 11.86], [0.986, 7.227, 11.87], [0.102, 0.01, 12.004], [2.619, 1.44, 12.012], [0.106, 2.874, 12.014], [2.619, 4.32, 12.122], [0.125, 5.756, 12.14], [2.616, 7.196, 12.125], [3.521, 0.014, 12.575], [3.521, 2.867, 12.575], [3.534, 5.754, 12.656], [1.641, 8.601, 13.301], [1.643, 2.913, 13.302], [1.659, 5.756, 13.385], [4.795, 2.872, 14.024], [4.794, 0.01, 14.025], [4.808, 5.756, 14.109], [0.738, 4.297, 14.504], [0.738, 7.216, 14.503], [0.74, 1.441, 14.453], [3.244, 5.756, 14.502], [3.224, 0.007, 14.44], [3.225, 2.875, 14.44], [2.323, 4.309, 14.981], [2.322, 7.204, 14.98], [2.314, 1.442, 14.95], [4.174, 4.298, 15.664], [4.174, 7.212, 15.664], [4.172, 1.438, 15.64], [1.042, 4.305, 16.36], [1.042, 7.204, 16.36], [1.043, 1.438, 16.328], [0.122, 5.756, 16.81], [0.123, 0.012, 16.812], [0.123, 2.866, 16.812], [2.62, 4.313, 16.826], [2.62, 7.196, 16.825], [2.617, 1.438, 16.808], [3.533, 5.754, 17.294], [3.531, 0.002, 17.292], [3.531, 2.872, 17.292], [1.676, 5.754, 17.981], [1.675, 0.004, 17.979], [1.675, 2.872, 17.979], [4.805, 5.756, 18.666], [4.804, 0.004, 18.664], [4.804, 2.874, 18.664], [0.737, 4.314, 19.136], [0.737, 7.195, 19.137], [0.738, 1.438, 19.139], [3.229, 5.755, 19.147], [3.229, -0.001, 19.146], [3.229, 2.877, 19.147], [2.311, 4.318, 19.612], [2.311, 7.194, 19.612], [2.313, 1.438, 19.611], [4.164, 4.316, 20.298], [4.164, 7.191, 20.299], [4.165, 1.436, 20.297], [1.038, 4.315, 20.988], [1.037, 7.191, 20.989], [1.039, 1.436, 20.986], [0.112, 5.754, 21.479], [0.114, -0.002, 21.473], [0.115, 2.876, 21.469], [2.616, 4.319, 21.471], [2.616, 7.19, 21.472], [2.618, 1.435, 21.47], [3.531, 5.754, 21.95], [3.533, -0.006, 21.942], [3.534, 2.876, 21.939], [1.681, 5.754, 22.59], [1.683, -0.005, 22.581], [1.685, 2.878, 22.574]]}, "structure_relaxed_in_r2scan": {"lattice_angstrom": [[4.984, 0.0, 0.0], [0.0, 8.633, 0.0], [-0.576, -1.432, 38.865]], "species": ["B", "B", "B", "B", "B", "B", "B", "B", "B", "B", "B", "B", "Fe", "Fe", "Fe", "B", "B", "B", "B", "B", "B", "B", "B", "B", "O", "O", "O", "O", "O", "O", "Ga", "Ga", "Ga", "Ga", "O", "O", "O", "O", "O", "O", "Ga", "Ga", "Ga", "Ga", "O", "O", "O", "O", "O", "O", "Ga", "Ga", "Ga", "Ga", "O", "O", "O", "O", "O", "O", "Ga", "Ga", "Ga", "Ga", "O", "O", "O", "O", "O", "O", "Ga", "Ga", "Ga", "Ga", "O", "O", "O", "O", "O", "O", "Ga", "Ga", "Ga", "Ga", "O", "O", "O", "O", "O", "O", "Ga", "Ga", "Ga", "Ga", "O", "O", "O", "O", "O", "O", "Ga", "Ga", "Ga", "Ga", "O", "O", "O", "O", "O", "O", "Ga", "Ga", "Ga", "Ga", "O", "O", "O", "O", "O", "O", "Ga", "Ga", "Fe", "Fe", "Fe", "Fe", "B", "B", "B", "B", "B", "B", "B", "B", "B", "B", "B", "B", "Fe", "Fe", "Fe", "B", "B", "B", "B", "B", "B", "B", "B", "B", "B", "B", "B", "Fe", "Fe", "Fe", "B", "B", "B", "B", "B", "B", "B", "B", "B", "B", "B", "B", "Fe", "Fe", "Fe", "B", "B", "B", "B", "B", "B", "B", "B", "B", "B", "B", "B", "Fe", "Fe", "Fe", "B", "B", "B", "B", "B", "B", "B", "B", "B", "B", "B", "B", "Fe", "Fe", "Fe"], "cartesian_positions_angstrom": [[0.432, 1.434, -15.519], [0.431, 4.31, -15.52], [0.421, 7.187, -15.507], [1.372, 2.873, -15.038], [1.358, 5.744, -15.033], [1.349, 8.63, -15.03], [3.814, 4.312, -15.024], [3.815, 1.43, -15.021], [3.801, 7.19, -14.997], [2.922, 2.871, -14.664], [2.904, 5.74, -14.661], [2.897, 0.004, -14.663], [4.747, 2.87, -13.972], [4.724, 5.748, -13.969], [4.713, 8.631, -13.95], [1.706, 2.875, -13.336], [1.672, 5.713, -13.322], [1.661, 0.027, -13.319], [3.259, 2.881, -12.547], [3.194, 5.796, -12.541], [0.934, 1.464, -12.544], [0.997, 4.278, -12.532], [3.18, 8.582, -12.514], [1.131, 7.187, -12.521], [3.414, 2.788, -11.216], [3.363, 5.9, -11.212], [0.741, 4.267, -11.186], [3.289, 8.591, -11.172], [0.844, 1.523, -11.173], [0.967, 7.153, -11.157], [0.026, 5.765, -10.265], [2.489, 1.43, -10.211], [0.014, 2.875, -9.952], [2.495, 7.197, -9.875], [4.241, 4.415, -8.989], [4.03, 1.474, -8.963], [4.206, 7.069, -8.963], [1.703, 2.749, -8.95], [1.538, 5.776, -8.947], [1.757, 0.1, -8.93], [2.505, 4.309, -8.172], [4.981, 0.007, -8.164], [0.008, 5.752, -7.508], [2.491, 1.442, -7.483], [0.985, 4.315, -6.718], [3.254, 5.62, -6.726], [3.252, 3.012, -6.72], [0.756, 7.324, -6.72], [3.478, 0.001, -6.716], [0.755, 1.308, -6.712], [0.003, 2.88, -5.897], [2.494, 7.19, -5.902], [4.987, -0.002, -5.303], [2.493, 4.317, -5.307], [1.74, 8.506, -4.485], [4.226, 1.567, -4.484], [1.515, 2.876, -4.484], [4.229, 4.19, -4.484], [1.735, 5.883, -4.485], [4.006, 7.192, -4.485], [2.492, 1.439, -3.657], [0.0, 5.755, -3.657], [0.0, 2.878, -3.064], [2.492, 7.194, -3.064], [0.757, 4.445, -2.24], [3.249, 2.75, -2.24], [0.979, 1.439, -2.24], [3.249, 0.128, -2.24], [0.757, 7.066, -2.24], [3.471, 5.755, -2.24], [2.492, 4.316, -1.417], [0.0, 0.0, -1.417], [2.492, 1.439, -0.823], [0.0, 5.755, -0.823], [4.228, 1.311, 0.0], [1.736, 3.006, 0.0], [4.005, 4.316, 0.0], [1.736, 5.627, 0.0], [4.228, 7.322, 0.0], [1.513, 8.633, 0.0], [0.0, 2.878, 0.823], [2.492, 7.194, 0.823], [2.492, 4.316, 1.417], [4.984, 8.633, 1.417], [3.249, 5.884, 2.24], [0.757, 4.188, 2.24], [3.471, 2.878, 2.24], [0.757, 1.567, 2.24], [3.249, 8.505, 2.24], [0.979, 7.194, 2.24], [0.0, 5.755, 3.064], [2.492, 1.439, 3.064], [0.0, 2.878, 3.657], [2.492, 7.194, 3.657], [1.731, 2.755, 4.484], [4.224, 4.45, 4.474], [1.514, 5.75, 4.474], [4.228, 7.066, 4.474], [1.723, 0.126, 4.483], [3.993, 1.435, 4.461], [2.492, 4.321, 5.289], [4.967, 8.636, 5.292], [-0.008, 5.752, 5.883], [2.469, 1.437, 5.906], [0.709, 1.329, 6.701], [3.285, 2.983, 6.705], [3.446, 8.626, 6.714], [0.939, 4.306, 6.738], [0.761, 7.282, 6.743], [3.256, 5.65, 6.751], [2.475, 7.236, 7.692], [-0.009, 2.844, 7.724], [2.484, 4.231, 8.028], [4.952, 0.036, 8.066], [1.529, 2.875, 8.896], [1.628, 8.524, 8.908], [1.815, 5.776, 8.958], [4.036, 7.287, 8.986], [4.133, 4.145, 8.984], [4.142, 1.463, 9.072], [-0.006, 5.746, 9.243], [2.239, 1.407, 9.714], [1.866, 5.763, 10.932], [4.266, 1.456, 11.064], [4.206, 4.414, 11.182], [4.198, 7.084, 11.179], [1.046, 1.44, 11.837], [1.022, 4.281, 11.874], [1.015, 7.233, 11.878], [0.149, 0.009, 11.949], [2.624, 1.441, 11.974], [0.154, 2.873, 11.983], [2.619, 4.296, 12.113], [0.162, 5.754, 12.2], [2.616, 7.216, 12.12], [3.549, 0.02, 12.53], [3.549, 2.861, 12.537], [3.531, 5.754, 12.642], [1.668, 8.626, 13.313], [1.673, 2.889, 13.32], [1.69, 5.754, 13.419], [4.83, 2.872, 14.049], [4.828, 0.009, 14.048], [4.849, 5.756, 14.131], [0.772, 4.296, 14.489], [0.771, 7.218, 14.483], [0.767, 1.439, 14.439], [3.283, 5.756, 14.468], [3.26, 0.012, 14.41], [3.262, 2.869, 14.416], [2.359, 4.308, 14.945], [2.358, 7.206, 14.942], [2.346, 1.439, 14.926], [4.21, 4.301, 15.656], [4.21, 7.213, 15.654], [4.21, 1.44, 15.64], [1.073, 4.307, 16.37], [1.073, 7.207, 16.368], [1.076, 1.439, 16.337], [0.152, 5.757, 16.793], [0.156, 0.012, 16.796], [0.156, 2.867, 16.797], [2.651, 4.315, 16.818], [2.65, 7.197, 16.816], [2.647, 1.44, 16.806], [3.563, 5.757, 17.276], [3.562, 0.006, 17.272], [3.562, 2.872, 17.274], [1.703, 5.756, 17.972], [1.706, -0.002, 17.979], [1.706, 2.881, 17.98], [4.83, 5.756, 18.68], [4.833, 0.004, 18.679], [4.833, 2.875, 18.68], [0.759, 4.317, 19.142], [0.759, 7.196, 19.141], [0.763, 1.439, 19.14], [3.254, 5.756, 19.154], [3.258, -0.001, 19.151], [3.258, 2.879, 19.152], [2.339, 4.318, 19.59], [2.338, 7.194, 19.59], [2.341, 1.439, 19.586], [4.185, 4.32, 20.31], [4.184, 7.193, 20.31], [4.187, 1.438, 20.302], [1.062, 4.319, 21.013], [1.062, 7.193, 21.013], [1.065, 1.439, 21.009], [0.14, 5.756, 21.489], [0.146, 0.0, 21.478], [0.145, 2.878, 21.476], [2.642, 4.319, 21.486], [2.642, 7.194, 21.488], [2.648, 1.438, 21.477], [3.558, 5.757, 21.915], [3.564, -0.002, 21.906], [3.563, 2.879, 21.902], [1.712, 5.756, 22.58], [1.718, 0.006, 22.57], [1.718, 2.872, 22.561]]}}], "notes_on_the_results": {"notes": ["the search could add or remove atoms at the chemical potentials given, as if from a reservoir, and the interface energy includes what that gained; had the two crystals been their only source, with pure elements left over, the same cells would give 1.78 J/m², or less if those elements reacted in turn"]}, "run_times": ["structure search with the learned potential PET-MAD, 2 runs (201 to 202 atoms): 1,184 to 1,290 s each on 16 vCPUs (AMD EPYC).", "r²SCAN relaxation in our DFT code (201 atoms): 767 s on 16 vCPUs (Intel Xeon).", "r²SCAN single point in our DFT code (201 atoms): 2,521 s on 16 vCPUs (Intel Xeon)."]}